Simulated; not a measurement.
{"material": "Hf0.5Zr0.5O2 with Sc on 12.5% of the cation sites and compensating vacancies on 3.12% of the O sites, as a (111) film at 0% biaxial strain", "series": ["Hf0.5Zr0.5O2 with 2n Sc on cation sites and n anion vacancies, in a cell of 32 formula units, as a (111) film at 0% strain: the number n changes", "Hf0.5Zr0.5O2 with 4 X on cation sites and 2 anion vacancies, in a cell of 32 formula units, as a (111) film at 0% strain: the element X changes", "Fluorite oxides with 4 Sc on cation sites and 2 anion vacancies, in a cell of 32 formula units, as a (111) film at 0% strain: the host changes", "Hf0.5Zr0.5O2 with 4 Sc on cation sites and 2 anion vacancies, in a cell of 32 formula units, as a (111) film: the strain changes"], "method": "Plane-wave PAW DFT in our DFT code, with static nuclei, in a neutral periodic cell of 32 formula units, Hf14Zr14Sc4O62. Structures were searched with the learned potential PET-MAD, which also proposed the steps, and relaxed on r²SCAN+rVV10's forces at the k-point (¼, ¼, ¼). Values in r²SCAN, PBEsol and LDA are each relaxed again in that functional, on its own lattice, and HSE06's are single points on the r²SCAN+rVV10 structures. Energies, gaps and charges are taken on four k-points that include Γ, after a search for lower electronic states, which also tries spin in the main method, and in the others if the gap is narrow. A gap is between the last filled and the first empty level there, a defect's included. The smooth cutoff is centred at 570 eV, or 510 eV in HSE06. The film is a bulk cell with no surfaces, whose plane is held at this strain from the same composition's stress-free polar phase (positive is tensile). It can stretch and shear out of that plane. The polar phase's long axis is a, its polar and spacer layers alternate along b, and its polar axis is c. Space groups are those of the pure oxides. Each phase was tested for a plateau by relaxing its atoms further, towards 0.001 eV/Å, and then its cell if they moved, and any fall of over 0.5 meV per formula unit was kept. The cations are in one fixed quasi-random arrangement. Coordinations are Hoppe's effective ones, with their weighted bond lengths. PET-MAD tried each compensating vacancy or guest anion on each site in turn, separately in each stress-free phase. With several such vacancies that reaches only a few of their arrangements, so a phase's lowest one may lie several to tens of meV per formula unit under the one that is given. The search for the tetragonal phase leans against forms in which Hf and Zr lose their eighth bond, and of two searches for a sevenfold phase, one that keeps it whole is preferred to one that half collapses. Each rival phase is clamped to the same plane, in the lowest of the orientations that fit it best. The polar phase has the film's named orientation, and is listed again in its own lowest one, which is the fair match for its rivals. Lattices are in the first one's axes. The orientations that are tried follow the pure phase's shape and symmetry, so with dopants or vacancies an untried one can lie lower. Only a second search, over more orientations, found the monoclinic phase. The first search's cell relaxed to a structure nearer to the tetragonal phase, and ended 65.8 meV per formula unit lower in r²SCAN+rVV10. The other methods keep the main one's orientations, which needn't be their lowest, as the functionals differ in how far they favour a denser one. A phase that wasn't found may last in an orientation that fits less well. Two cells' levels are lined up by the mean electrostatic potential at their O atoms. There is no vibrational, surface or interface energy.", "known_errors": ["The checks against measurements give mean differences, for r²SCAN+rVV10 unless another method is named. Our marks were set beforehand. A value's is in brackets, and changes between compositions or stresses have to be within 50% of their size, with 80% going the right way.", "The polar phase's lattice constants, against measured ones of HfO2 with Ce, Y or Zr and of ZrO2: 0.6% off on 16 values (mark 1%). This met our marks.", "The HSE06 gap, against a film of Hf0.5Zr0.5O2: 6% too high on 1 value (mark 10%). This met our marks.", "The tetragonal phase's energy over the monoclinic's at 0 K, against the heats of that change in hot HfO2 and ZrO2: 28% too high on 2 values (mark 30%); the change is 98% off. This missed our marks.", "Whether the dopants with which one lab found a high remanent polarisation (Y, La, Sr, Ba, Nd, Sm and Er) favour polar over monoclinic HfO2, at 6.25%, more than those with a low one (Al, Ga, In, Mg, Co and Ni): 42 of 42 pairs go the right way. This met our marks. The order within either group wasn't tested.", "Which way HfO2's phases move with more Y, Sr, Ba, Mg or Ce, against experiment: 5 of 6 go the right way. This met our marks. The wrong one is Mg's.", "Other dopants weren't checked, nor the effects of vacancies or strain.", "VASP's r²SCAN+rVV10 differs by 6% on 23 energies (of 36 meV per formula unit on average).", "In undoped crystals, on 33 energies (of 47 meV per formula unit on average), the differences from the RPA are 6% for r²SCAN+rVV10, 33% for r²SCAN, 13% for PBEsol, 35% for LDA and 50% for HSE06.", "A doped cell's stress-free phases are searched twice, the second time harder. So a lower form may remain.", "Another quasi-random arrangement of the dopants changed 84 energies between phases by 24% on average, and 28 meV per formula unit at most."], "lowest_of_these": {"r²SCAN+rVV10": "antipolar", "r²SCAN": "antipolar", "PBEsol": "antipolar", "LDA": "tetragonal", "HSE06": "antipolar"}, "phases": {"polar orthorhombic (Pca2₁)": {"search": "PET-MAD relaxed 17 starts, of which 17 kept this phase, and r²SCAN+rVV10 refined 1.", "r²SCAN+rVV10": {"a_b_c_A": [5.214, 5.048, 5.089], "angles_deg": [89.9, 89.9, 90.0], "volume_per_cation_site_A3": 33.49, "by_element": {"Sc": {"coordination": 6.2, "bond_A": 2.137, "bader_charge_e": 2.12}, "Hf": {"coordination": 6.6, "bond_A": 2.127, "bader_charge_e": 2.73}, "Zr": {"coordination": 6.5, "bond_A": 2.139, "bader_charge_e": 2.68}, "O": {"coordination": 3.4, "bond_A": 2.134, "bader_charge_e": -1.36}}, "mean_anion_shifts_from_fluorite_A": {"tetragonal_along_a": 0.306, "polar_along_c": 0.218, "antipolar_along_c": 0.216}, "mean_stress_in_the_plane_GPa": 0.6, "rms_shift_from_the_pure_phase_A": 0.18}, "r²SCAN": {"a_b_c_A": [5.231, 5.059, 5.102], "angles_deg": [89.9, 90.0, 90.0]}, "PBEsol": {"a_b_c_A": [5.206, 5.041, 5.083], "angles_deg": [89.9, 90.0, 90.0]}, "LDA": {"a_b_c_A": [5.145, 5.009, 5.037]}, "gap_eV": {"r²SCAN+rVV10": 4.1, "r²SCAN": 4.11, "PBEsol": 3.64, "LDA": 3.68, "HSE06": 5.24}, "lowest_sites_found": [{"what": "anion vacancy", "bonded_sites": ["Hf", "Sc", "Zr"], "nearest_dopant_A": 2.0, "nearest_vacancy_A": 5.8}, {"what": "anion vacancy", "bonded_sites": ["Sc", "Zr", "Zr"], "nearest_vacancy_A": 5.8}]}, "monoclinic (P2₁/c)": {"search": "PET-MAD relaxed 30 starts, of which 19 kept this phase, and r²SCAN+rVV10 refined 4.", "r²SCAN+rVV10": {"a_b_c_A": [5.055, 5.268, 4.931], "angles_deg": [89.1, 93.6, 89.3], "volume_per_cation_site_A3": 32.76, "by_element": {"Sc": {"coordination": 6.0, "bond_A": 2.108, "bader_charge_e": 2.1}, "Hf": {"coordination": 6.5, "bond_A": 2.106, "bader_charge_e": 2.71}, "Zr": {"coordination": 6.5, "bond_A": 2.123, "bader_charge_e": 2.67}, "O": {"coordination": 3.3, "bond_A": 2.11, "bader_charge_e": -1.35}}, "mean_stress_in_the_plane_GPa": -8.0}, "r²SCAN": {"a_b_c_A": [5.078, 5.28, 4.942], "angles_deg": [89.1, 93.6, 89.2]}, "PBEsol": {"a_b_c_A": [5.049, 5.266, 4.919], "angles_deg": [89.1, 93.7, 89.2]}, "LDA": {"a_b_c_A": [4.984, 5.227, 4.882], "angles_deg": [89.1, 93.6, 89.3]}, "gap_eV": {"r²SCAN+rVV10": 3.97, "r²SCAN": 4.12, "PBEsol": 3.59, "LDA": 3.47, "HSE06": 5.12}, "last_filled_and_first_empty_levels'_shifts_from_the_polar_phase_eV": {"HSE06": [-0.24, -0.35]}, "lowest_sites_found": [{"what": "anion vacancy", "bonded_sites": ["Hf", "Sc", "Zr"], "nearest_dopant_A": 2.0, "nearest_vacancy_A": 3.9}, {"what": "anion vacancy", "bonded_sites": ["Hf", "Hf", "Sc"], "nearest_dopant_A": 2.1, "nearest_vacancy_A": 3.9}]}, "antipolar orthorhombic (Pbca)": {"search": "PET-MAD relaxed 22 starts, of which 22 kept this phase, and r²SCAN+rVV10 refined 4.", "r²SCAN+rVV10": {"a_b_c_A": [5.215, 5.09, 5.019], "angles_deg": [90.2, 90.7, 89.5], "volume_per_cation_site_A3": 33.29, "by_element": {"Sc": {"coordination": 6.4, "bond_A": 2.138, "bader_charge_e": 2.12}, "Hf": {"coordination": 6.7, "bond_A": 2.126, "bader_charge_e": 2.72}, "Zr": {"coordination": 6.6, "bond_A": 2.141, "bader_charge_e": 2.68}, "O": {"coordination": 3.4, "bond_A": 2.134, "bader_charge_e": -1.36}}, "mean_stress_in_the_plane_GPa": 0.3}, "r²SCAN": {"a_b_c_A": [5.226, 5.103, 5.033], "angles_deg": [90.2, 90.8, 89.6]}, "PBEsol": {"a_b_c_A": [5.207, 5.083, 5.013], "angles_deg": [90.2, 90.7, 89.5]}, "LDA": {"a_b_c_A": [5.159, 5.041, 4.969], "angles_deg": [90.3, 90.5, 89.4]}, "gap_eV": {"r²SCAN+rVV10": 4.17, "r²SCAN": 4.21, "PBEsol": 3.71, "LDA": 3.69, "HSE06": 5.31}, "last_filled_and_first_empty_levels'_shifts_from_the_polar_phase_eV": {"HSE06": [-0.1, -0.04]}, "lowest_sites_found": [{"what": "anion vacancy", "bonded_sites": ["Sc", "Zr", "Zr"], "nearest_dopant_A": 2.1, "nearest_vacancy_A": 4.7}, {"what": "anion vacancy", "bonded_sites": ["Hf", "Sc", "Zr"], "nearest_dopant_A": 2.0, "nearest_vacancy_A": 4.7}]}, "tetragonal (P4₂/nmc)": {"search": "PET-MAD relaxed 19 starts, of which 19 kept this phase, and r²SCAN+rVV10 refined 4.", "r²SCAN+rVV10": {"a_b_c_A": [5.148, 5.062, 5.061], "angles_deg": [90.0, 91.0, 90.6], "volume_per_cation_site_A3": 32.97, "by_element": {"Sc": {"coordination": 6.3, "bond_A": 2.147, "bader_charge_e": 2.12}, "Hf": {"coordination": 6.8, "bond_A": 2.144, "bader_charge_e": 2.73}, "Zr": {"coordination": 6.7, "bond_A": 2.156, "bader_charge_e": 2.69}, "O": {"coordination": 3.5, "bond_A": 2.15, "bader_charge_e": -1.36}}, "mean_stress_in_the_plane_GPa": 0.4, "rms_shift_from_the_pure_phase_A": 0.15, "share_of_Hf_and_Zr_with_eight_bonds_of_those_that_vacancies_allow": 1}, "r²SCAN": {"a_b_c_A": [5.168, 5.077, 5.073], "angles_deg": [90.0, 91.0, 90.5]}, "PBEsol": {"a_b_c_A": [5.135, 5.056, 5.055], "angles_deg": [90.0, 91.1, 90.6]}, "LDA": {"a_b_c_A": [5.076, 5.015, 5.014], "angles_deg": [90.1, 91.0, 90.7]}, "gap_eV": {"r²SCAN+rVV10": 4.55, "r²SCAN": 4.57, "PBEsol": 4.05, "LDA": 4.0, "HSE06": 5.7}, "last_filled_and_first_empty_levels'_shifts_from_the_polar_phase_eV": {"HSE06": [-0.09, 0.37]}, "lowest_sites_found": [{"what": "anion vacancy", "bonded_sites": ["Hf", "Hf", "Sc", "Zr"], "nearest_dopant_A": 2.1, "nearest_vacancy_A": 5.7}, {"what": "anion vacancy", "bonded_sites": ["Hf", "Sc", "Sc", "Zr"], "nearest_dopant_A": 2.0, "nearest_vacancy_A": 5.7}]}, "best-oriented polar": {"search": "PET-MAD relaxed 22 starts, of which 22 kept this phase, and r²SCAN+rVV10 refined 4.", "r²SCAN+rVV10": {"a_b_c_A": [5.214, 5.048, 5.089], "angles_deg": [89.9, 89.9, 90.0], "volume_per_cation_site_A3": 33.49, "by_element": {"Sc": {"coordination": 6.2, "bond_A": 2.137, "bader_charge_e": 2.12}, "Hf": {"coordination": 6.6, "bond_A": 2.127, "bader_charge_e": 2.73}, "Zr": {"coordination": 6.5, "bond_A": 2.139, "bader_charge_e": 2.68}, "O": {"coordination": 3.4, "bond_A": 2.134, "bader_charge_e": -1.36}}, "mean_stress_in_the_plane_GPa": 0.6}, "r²SCAN": {"a_b_c_A": [5.231, 5.059, 5.102], "angles_deg": [89.9, 90.0, 90.0]}, "PBEsol": {"a_b_c_A": [5.206, 5.041, 5.083], "angles_deg": [89.9, 90.0, 90.0]}, "LDA": {"a_b_c_A": [5.145, 5.009, 5.037]}, "gap_eV": {"r²SCAN+rVV10": 4.1, "r²SCAN": 4.11, "PBEsol": 3.64, "LDA": 3.68, "HSE06": 5.24}, "last_filled_and_first_empty_levels'_shifts_from_the_polar_phase_eV": {"HSE06": [0.0, 0.0]}}, "non-polar orthorhombic (Pbcn)": {"not_found": "It wasn't found without stress, so it wasn't tried as a film."}}, "r²SCAN+rVV10_structure_of_the_polar_phase": {"cell_A": [[10.428, 0.008, 0.013], [-0.003, 10.096, 0.013], [-0.003, 0.008, 10.179]], "fractional_positions": {"Sc": "0.0196 0.0043 0.9996; 0.2277 0.5186 0.2692; 0.5124 0.5108 0.4960; 0.4886 0.7302 0.7301", "Hf": "0.0164 0.0100 0.4945; 0.9826 0.2372 0.7454; 0.0126 0.5062 0.5038; 0.9830 0.7403 0.2476; 0.2657 0.2447 0.4989; 0.2643 0.7420 0.5004; 0.5100 0.2523 0.2743; 0.4869 0.2447 0.7508; 0.5117 0.5159 0.9923; 0.4851 0.7389 0.2466; 0.7286 0.0055 0.7541; 0.7694 0.2420 0.9966; 0.7665 0.2403 0.5011; 0.7648 0.7418 0.9927", "Zr": "0.9887 0.2420 0.2455; 0.0136 0.5013 0.0011; 0.9832 0.7454 0.7510; 0.2433 0.0089 0.2494; 0.2344 0.0054 0.7418; 0.2571 0.2361 0.9854; 0.2364 0.5110 0.7477; 0.2443 0.7377 0.0083; 0.5176 0.0261 0.0257; 0.5133 0.0008 0.5056; 0.7459 0.0022 0.2547; 0.7303 0.5101 0.2440; 0.7318 0.5082 0.7468; 0.7644 0.7391 0.4989", "O": "0.1450 0.1326 0.1207; 0.1211 0.1444 0.3698; 0.1313 0.1449 0.6187; 0.1181 0.1435 0.8685; 0.0987 0.3891 0.1669; 0.1732 0.4084 0.4335; 0.0670 0.4089 0.6802; 0.1854 0.4108 0.9253; 0.1266 0.6373 0.1313; 0.1109 0.6447 0.3796; 0.1338 0.6460 0.6275; 0.1076 0.6373 0.8786; 0.0893 0.8908 0.1676; 0.1816 0.9090 0.4191; 0.0685 0.9072 0.6652; 0.1832 0.8963 0.9064; 0.3915 0.1646 0.1330; 0.3722 0.1123 0.3769; 0.3856 0.1129 0.6269; 0.3686 0.0928 0.8835; 0.4093 0.3600 0.4024; 0.3165 0.3401 0.6759; 0.4236 0.3519 0.9192; 0.3779 0.6085 0.1240; 0.3623 0.6225 0.3705; 0.3790 0.6015 0.6191; 0.3638 0.6383 0.8754; 0.3515 0.8774 0.1212; 0.4245 0.8516 0.4076; 0.3267 0.8482 0.6637; 0.6454 0.1451 0.1335; 0.6220 0.1358 0.3859; 0.6362 0.1437 0.6333; 0.6134 0.1495 0.8852; 0.5582 0.4117 0.1649; 0.6652 0.3878 0.4023; 0.5687 0.4030 0.6699; 0.6795 0.4090 0.9258; 0.6299 0.6484 0.1183; 0.6154 0.6444 0.3672; 0.6340 0.6376 0.6165; 0.6134 0.6455 0.8685; 0.5745 0.9151 0.1895; 0.6830 0.9061 0.4319; 0.5675 0.9062 0.6777; 0.6555 0.9047 0.9319; 0.8920 0.1066 0.1246; 0.8701 0.1096 0.3763; 0.8831 0.1030 0.6226; 0.8608 0.1081 0.8713; 0.8270 0.3489 0.1676; 0.9268 0.3441 0.4233; 0.8200 0.3430 0.6709; 0.9339 0.3380 0.9219; 0.8817 0.6066 0.1232; 0.8632 0.6030 0.3741; 0.8845 0.6089 0.6257; 0.8622 0.6046 0.8748; 0.8214 0.8402 0.1705; 0.9295 0.8468 0.4169; 0.8150 0.8415 0.6793; 0.9232 0.8452 0.9234"}}, "run_times": ["one phase's search with PET-MAD, and its r²SCAN+rVV10 relaxations in our DFT code, 5 runs (94 atoms): 1,087 to 2,029 s each on 4 vCPUs (AMD EPYC).", "one phase's search with PET-MAD, and its r²SCAN+rVV10 relaxations in our DFT code, 5 runs (94 atoms): 1,656 to 3,389 s each on 8 vCPUs (AMD EPYC).", "tighter r²SCAN+rVV10 relaxations of the phases in our DFT code, 6 runs (94 atoms): 48 to 97 s each on 8 vCPUs (AMD EPYC, AMD EPYC 9755, Intel Xeon).", "one phase's r²SCAN+rVV10 relaxations in our DFT code as a clamped film, with starts and steps from PET-MAD, 6 runs (94 atoms): 299 to 968 s each on 8 vCPUs (AMD EPYC, AMD EPYC 9755, Intel Xeon).", "r²SCAN+rVV10 single points in our DFT code, with a search for lower electronic states and Bader charges (94 atoms): 1,003 s on 8 vCPUs (AMD EPYC).", "the phases, bands and saddle relaxed again in r²SCAN, in our DFT code, with steps from PET-MAD, 2 runs (94 atoms): 79 to 1,772 s each on 8 vCPUs (AMD EPYC, AMD EPYC 9755).", "tighter r²SCAN relaxations of the phases in our DFT code, 2 runs (94 atoms): 43 to 263 s each on 8 vCPUs (AMD EPYC, AMD EPYC 9755).", "r²SCAN single points in our DFT code, with a search for lower electronic states (94 atoms): 511 s on 8 vCPUs (AMD EPYC).", "the phases, bands and saddle relaxed again in PBEsol, in our DFT code, with steps from PET-MAD, 2 runs (94 atoms): 71 to 1,074 s each on 8 vCPUs (AMD EPYC, AMD EPYC 9755).", "tighter PBEsol relaxations of the phases in our DFT code, 2 runs (94 atoms): 38 to 293 s each on 8 vCPUs (AMD EPYC, AMD EPYC 9755).", "PBEsol single points in our DFT code, with a search for lower electronic states (94 atoms): 121 s on 8 vCPUs (AMD EPYC).", "the phases, bands and saddle relaxed again in LDA, in our DFT code, with steps from PET-MAD, 2 runs (94 atoms): 145 to 2,416 s each on 8 vCPUs (AMD EPYC, AMD EPYC 9755).", "tighter LDA relaxations of the phases in our DFT code, 2 runs (94 atoms): 38 to 169 s each on 8 vCPUs (AMD EPYC, AMD EPYC 9755).", "LDA single points in our DFT code, with a search for lower electronic states (94 atoms): 126 s on 8 vCPUs (AMD EPYC).", "HSE06 single points in our DFT code, with a search for lower electronic states, 2 runs (94 atoms): 65 to 73 s each on one H100."]}